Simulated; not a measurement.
{"formula": "ZrTi7Ni5", "space_group": "Imm2", "property": "magnetic ground state among collinear orders", "method": {"name": "r²SCAN", "program": "dft", "known_error": "On metals with no moment on V to Ni or in an f shell in our tests, it told rightly whether a magnet has a net moment or is an antiferromagnet in 4 of 7, gave moments to 7 of 18 that have no magnetic order, and made weak magnets' moments several times too large. Its competing phases and elements may have used any of our builds. Put on one zero, their energies agreed within 0.13 meV per atom in nine of ten, but about one magnetic run in fifty ended in another state."}, "notes": ["The moments are spins alone, and a site's is that within a sphere whose radius is about 0.4 of its atom's shortest bond.", "A label such as Ti1 counts that element's sites, in the structure's order.", "The polarisation is averaged over about 0.1 eV, and is negative since it favours the spin of the negative moments."], "caution": "Some of these results are doubtful; see the notes after them.", "values": {"magnetic_order": "ferrimagnetic", "kind_of_order_is_decided_in_this_method": false, "net_moment_μB_per_formula_unit": 0.0, "site_moments_μB": {"Zr": 0.1, "Ti1": 0.26, "Ti2": 0.28, "Ti3": 0.06, "Ti4": -0.06, "Ti5": -0.29}, "spin_polarisation_at_fermi_level_percent": -5, "list_of_orders": [{"order": "the ground state's order (spins opposed in all of the Ti2–Ti5 pairs at 3.09 Å and none of the Ti5–Ti5 pairs at 5.34 Å)", "energy_meV_per_magnetic_atom": 0}, {"order": "spins opposed in all of the Ti5–Ti5 pairs at 5.34 Å (0.2 μB on only half of the Ti)", "energy_meV_per_magnetic_atom": 2.6}, {"order": "no moments", "energy_meV_per_magnetic_atom": 3.5}]}, "structure": {"cell": {"a": 4.948, "b": 8.71, "c": 8.83}, "sites": [["Zr", "2a", 0, 0, 0], ["Ti", "2a", 0, 0, 0.3387], ["Ti", "2a", 0, 0, 0.6409], ["Ti", "2b", 0, 0.5, 0.279], ["Ti", "4d", 0, 0.2995, 0.5289], ["Ti", "4d", 0, 0.3481, 0.9944], ["Ni", "2b", 0, 0.5, 0.733], ["Ni", "8e", 0.2486, 0.2543, 0.263]], "relaxed_in": "r²SCAN", "starting_structure": "a calculated one from the Alexandria database"}, "ground_state": {"method": "r²SCAN", "program": "dft", "energy_above_hull_meV_per_atom": 64}, "notes_on_the_results": {"notes": ["Another order lies about as low in the rougher runs, and the net moment is small, so the kind of order isn't decided.", "By their coarse meshes of k-points, the list's energies can be several meV off.", "Spins are parallel out to 2.67 Å, and opposed in all of the Ti2–Ti5 pairs at 3.09 Å and in all of the Ti1–Ti5 pairs at 3.12 Å. DFT often gives a metal weak moments that the real one lacks, so this one's may not be real.", "This is the lowest state found from 19 collinear starts. The list's distances and energies, per magnetic atom, are from rougher runs with fewer k-points, on the structure relaxed from parallel spins. Some spins of a parallel start turned over by themselves, so there is no relaxed parallel state to compare with. The atoms that count as magnetic here are 4/7 of the Ti."]}}